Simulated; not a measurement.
{"formula": "Y2Mn5Co12", "space_group": "R-3m", "property": "magnetic moments under pressure", "method": {"name": "r²SCAN, from cells of slightly less and more volume with the shape and atoms relaxed, at 0 K", "program": "dft", "known_error": "In our tests of r²SCAN on three strongly magnetic metals, the net moment's fall with pressure was within 12% of the measured one in two of them, but three times too small in YFe₂, and in 29 crystals whose d ln m/d ln V was 1 or more, another meta-GGA found no magnetic order in half, and typically differed by a factor of two in the rest."}, "notes": ["The remaining notes are on the crystal's structure and ground state.", "r²SCAN puts the magnetic metals Cr, Fe and Co too low in energy beside many of their compounds, so one that has been made can seem unstable, most of all where that element is among its competing phases.", "r²SCAN can give a metal moments that are too large, or that the real one lacks, and can choose the wrong order."], "caution": "Some of these results are doubtful; see the notes after them.", "structure": {"cell": {"a": 8.464, "c": 12.39}, "sites": [["Y", "6c", 0, 0, 0.3419], ["Mn", "6c", 0, 0, 0.1001], ["Mn", "9d", 0.5, 0, 0.5], ["Co", "18f", 0.2879, 0, 0], ["Co", "18h", 0.1696, 0.8304, 0.1723]], "relaxed_in": "r²SCAN", "starting_structure": "a calculated one from the Materials Project"}, "values": {"log_moment_slope_with_log_volume": 0.53, "hydrostatic_bulk_modulus_GPa": 136}, "ground_state": {"method": "r²SCAN", "program": "dft", "energy_above_hull_meV_per_atom": 110, "magnetic_order": "ferromagnetic"}, "notes_on_the_results": {"notes": ["With 2% less and more volume (steps of 0.02 in ln V), and the shape and atoms relaxed, in the same magnetic order, the pressure changes by +2.86 and −2.58 GPa, which is a bulk modulus of 136 GPa. Each 1% of volume changes a by 0.33% and c by 0.33%.", "The integral of the spin density's size, which is 2.28 μB per atom, changes by −1.06% when squeezed and by +1.06% when stretched, so d ln m/d ln V is 0.53. The net moment changes by −0.235 and +0.243 μB per formula unit.", "Its elastic constants didn't settle whether the structure is mechanically stable, and these results are for it with its symmetry kept."]}, "run_times": {"this_property": ["r²SCAN relaxation in a fixed cell, 5 runs (19 atoms, 400 k-points, spin-polarised): from 42 s (2 steps) to 77 s (4 steps) on 16 vCPUs (AMD EPYC), summing to 4.6 min."]}}